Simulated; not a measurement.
{"formula": "La3Ru2Ga4", "space_group": "C2/m", "property": "orbital make-up of the electronic states", "method": {"name": "r²SCAN, with Löwdin's projections of the states", "program": "our DFT code", "known_error": "In our tests on 61 crystals, our DFT code and VASP agreed within 0.05 eV on a centre and 1 point on a share nine times in ten, but another choice of orbitals often changes a share by 10 to 60% of itself, and typically moves a centre by 0.1 eV, or by 0.3 for an early metal's d and 0.7 for a metal's p."}, "notes": ["Our DFT code projects the states on free atoms' orbitals, made orthogonal by Löwdin's method, and our own script averages over energy, so counts and shares are approximate.", "A shell's centre is the mean energy of the middle 80% of its filled states, over all its element's atoms, and its marks are the means around their 10% and 90% points. Its count includes its share of the bonds, so a formally empty shell has one too.", "Energies are from the Fermi level, and states are counted down to −12 eV, or −17 for La 5d, Ga 4s and Ga 4p. A shell may have gaps between its marks, so its centre is a mean and needn't be a level. Weight in a distant band can pull a mark far out, and the centre too.", "Densities of states are of both spins, and are converged to about 5%, except beside narrow peaks and in dips. Those at the Fermi level are averaged over about 0.1 eV, so beside a steep edge they take in its tail.", "The rest of the states lies in shells that aren't named, such as most elements' outer s, or in no orbital, as between the atoms. Most metals' empty p shells aren't projected on, so their neighbours' counts and shares take in part of that weight.", "The d shell of La is wide enough to take in part of the neighbours' states, so its weight in the filled states and at the Fermi level can be too high.", "The f shell of La is empty in the free atom, so its count is mixed in from other states, and its weight in the filled states and at the Fermi level depends much on the projection."], "values": {"filled_shells": {"La 5d": {"electrons_per_atom": 2.1, "centre_eV": -2.24, "lower_mark_eV": -6.3, "upper_mark_eV": -0.4}, "La 4f": {"electrons_per_atom": 0.2, "centre_eV": -1.38, "lower_mark_eV": -3.9, "upper_mark_eV": -0.3}, "Ru 4d": {"electrons_per_atom": 7.4, "centre_eV": -1.94, "lower_mark_eV": -3.6, "upper_mark_eV": -0.7}, "Ga 4s": {"electrons_per_atom": 1.1, "centre_eV": -6.38, "lower_mark_eV": -7.5, "upper_mark_eV": -3.5}, "Ga 4p": {"electrons_per_atom": 2.0, "centre_eV": -2.14, "lower_mark_eV": -5.3, "upper_mark_eV": -0.5}}, "states_at_the_fermi_level_per_eV_per_atom": 0.44, "mean_states_per_eV_per_atom_in_ranges_from_the_fermi_level": {"−1.5 to 0 eV": 0.81, "−0.3 to 0 eV": 0.59, "0 to 0.3 eV": 0.53, "0 to 1.5 eV": 0.71}, "shares_at_the_fermi_level_percent": {"La 5d": 34, "Ga 4p": 28, "Ru 4d": 23, "La 4f": 5, "Ga 4s": 4, "the rest": 7}, "states_at_the_fermi_level_per_eV_per_atom_of_its_element": {"La 5d": 0.45, "La 4f": 0.067, "Ru 4d": 0.46, "Ga 4s": 0.035, "Ga 4p": 0.28}}, "structure": {"cell": {"a": 10.51, "b": 4.633, "c": 8.387, "beta": 101.21}, "sites": [["La", "2a", 0, 0, 0], ["La", "4i", 0.3838, 0, 0.3057], ["Ru", "4i", 0.3132, 0, 0.6284], ["Ga", "4i", 0.1052, 0, 0.4137], ["Ga", "4i", 0.2853, 0, 0.9147]], "relaxed_in": "r²SCAN", "starting_structure": "a calculated one from the Alexandria database"}, "ground_state": {"method": "r²SCAN", "program": "our DFT code", "energy_above_hull_meV_per_atom": 71, "magnetic_order": "none"}, "notes_on_the_results": {"notes": ["Within 1.5 eV of the Fermi level the density of states, per eV and atom and averaged over about 0.1 eV, is highest (1.14) at the lower end of that range. Within 1.5 eV of the Fermi level it is lowest (0.44) at the Fermi level."]}, "run_times": {"this_property": ["Our DFT code, r²SCAN single point with density of states (9 atoms, 405 k-points, 2,048-point k-mesh for the density of states): 49 s on 16 vCPUs (AMD EPYC)."]}}